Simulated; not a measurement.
{"step": "CF2C(O)CCO* → CFC(O)CCO* + F*", "face": "Cu(111)", "about": "Part of a network of reactions for the thermal atomic layer deposition of Cu on itself. The slab was cut from the crystal at rev-vdW-DF2's lattice (a = 3.608 Å), and is 6.2 Å thick, with its lowest 50% of atoms held. In rev-vdW-DF2's tests of this slab with Cl, CO and an adatom, a finer k-mesh than the energies' moved an energy of adsorption by up to 0.02 eV (1.4%), a wider cell (where the site was the same) by 0.03 eV (2.2%), and more held layers by 0.04 eV (3.0%), where the percentages are of those energies' mean size.", "method": "Plane-wave PAW DFT in our DFT code. rev-vdW-DF2 made the structures and vibrations, from starts that learned potentials proposed, and r²SCAN+rVV10, optB88-vdW and RPBE are single points on those structures. optB88-vdW is close kin to rev-vdW-DF2, so their agreement shows little, and RPBE has no dispersion, so it binds large fragments too weakly. A star marks what is adsorbed. Each fragment is alone in its cell on a clean face, where a film that grows is crowded and rough. Energies are electronic, with no zero-point energy unless they say so. The slab is Cu64, with its lowest 32 atoms held, in a cell of 0.90 nm² by 22.5 Å, with a dipole correction. Its k-mesh is 2×2 shifted for structures and 4×4 shifted for energies, which are extrapolated from a Gaussian smearing of 0.2 eV. Each energy had a search for lower electronic states. rev-vdW-DF2's also tested for a magnet, and the other methods have spin only where it found one. Wavenumbers are with the slab held still, so by the reduced mass the stretch of a bond to one of its atoms is too low, by up to about half where that atom is much the lighter. Reactants and products are each at their lowest found, and apart, from runs that aren't among those timed here. Atoms count as bonded within 1.22 times the sum of their covalent radii plus 0.1 Å, and hollows of different stacking aren't told apart.", "search": "The learned potential PET-MAD began 18 scans and 40 guesses with the bonds half made, and refined the lowest, which it also tried at 24 other places. Another learned potential climbed from 32 copies of the lowest tops. DFT tried 3 of the lowest paths, and a lower one may exist. Moves between sites and conformers are taken to be faster than the step. One calculator jumped between all these structures, which is the likely cause of any warning on its trajectory's energy.", "known_errors": ["Against 15 barriers of small molecules on Ru, Rh, Ir and NiAl, derived from measurements (three are those of functionals that match molecular beams, one of them RPBE), the mean absolute error was 0.41 eV (46% of the mean size) in rev-vdW-DF2, 0.50 (55%) in r²SCAN+rVV10, 0.35 (39%) in optB88-vdW and 0.16 (18%) in RPBE. On average rev-vdW-DF2 put the 7 from the gas 0.56 eV (77%) too low, the 5 splittings on the surface 0.29 eV (31%) too low and the 3 recombinations 0.28 eV (22%) too high. In rev-vdW-DF2, 29 differences between them of over 0.2 eV (0.87 on average) were 58% off, and 86% had the right sign. So rev-vdW-DF2 missed our pass mark (0.2 eV and 25%, with differences under 50% off and 85% right in sign). RPBE met it. Trends between faces are barely tested. No measured case had a halogen, a precursor or a large ligand, or was on Mo or a silicide.", "A random 162 steps were searched again on PET-MAD alone, about three times as hard and from another seed. In rev-vdW-DF2 its top was over 0.1 eV lower (about 14% of a typical barrier) in 24, and that much higher in 11. Only 10 of the lower ones were converged saddles that lead to the products, and those were at most 0.5 eV lower.", "As a test of the program alone, VASP made r²SCAN+rVV10 single points on the same structures for 1099 steps of smaller fragments without spin. Its barriers differed from our DFT code's by a mean 0.004 eV (0.6% of their mean size), and by at most 0.03."], "outcome": "The top is a saddle that was converged on DFT's forces, with a negative curvature along its mode. DFT relaxations from its two sides gave the structures before and after it. Those could stop at 0.05 eV/Å, so either may be a shelf and no true minimum.", "top_above_the_reactants_eV": {"rev-vdW-DF2": 0.58, "r²SCAN+rVV10": 0.51, "optB88-vdW": 0.56, "RPBE": 0.69, "range": "0.18 eV, 31% of their mean size (0.07 eV without RPBE)"}, "reaction_energy_eV": {"rev-vdW-DF2": -0.16, "r²SCAN+rVV10": -0.4, "optB88-vdW": -0.17, "RPBE": -0.02, "range": "0.38 eV, 203% of their mean size (0.24 eV without RPBE)", "signs": "too near zero to tell"}, "rates": {"about": "By transition-state theory, at kT/h over the highest in free energy of the top and the two sides, with no tunnelling, diffusion or count of equivalent paths. Where two fragments meet, a constant is per site, and is to be multiplied by both coverages. The adsorbate's atoms vibrate harmonically on a rigid slab, with imaginary modes and those under 50 cm⁻¹ raised to that, which understates the entropy of what is loosely bound.", "°C": [200, 300, 400], "forward": {"rev-vdW-DF2_zero_point_change_to_the_top_eV": -0.05, "rev-vdW-DF2_prefactor_over_the_top_at_300_°C_per_s": "6.0e+12", "log10_rate_constant_per_s": {"rev-vdW-DF2": [7.0, 8.1, 8.8], "r²SCAN+rVV10": [7.8, 8.8, 9.4], "optB88-vdW": [7.3, 8.3, 9.0], "RPBE": [5.9, 7.2, 8.1], "range": [1.9, 1.6, 1.3], "range_without_RPBE": [0.8, 0.7, 0.6]}}, "backward": {"rev-vdW-DF2_zero_point_change_to_the_top_eV": 0.0, "rev-vdW-DF2_prefactor_over_the_top_at_300_°C_per_s": "6.6e+12", "log10_rate_constant_per_s": {"rev-vdW-DF2": [4.8, 6.2, 7.2], "r²SCAN+rVV10": [3.1, 4.8, 6.0], "optB88-vdW": [5.0, 6.4, 7.4], "RPBE": [5.3, 6.6, 7.5], "range": [2.2, 1.8, 1.5], "range_without_RPBE": [1.9, 1.6, 1.4]}}}, "in_rev-vdW-DF2": {"apart": {"CF2C(O)CCO*": "C to 2 Cu; C to 1 Cu", "F*": "F to 3 Cu", "CFC(O)CCO*": "C to 2 Cu (×2)"}, "along_the_path": {"before": {"eV_against_the_top_on_the_structures_mesh": -0.61, "parting_C6–F8_Å": 1.41, "bonded": "C to 2 Cu; C to 1 Cu"}, "top": {"eV_against_the_top_on_the_structures_mesh": 0.0, "parting_C6–F8_Å": 2.15, "bonded": "C to 2 Cu; C to 1 Cu; F to 1 Cu"}, "after": {"eV_against_the_top_on_the_structures_mesh": -0.63, "parting_C6–F8_Å": 4.31, "bonded": "C to 2 Cu (×2); F to 2 Cu"}}, "at_the_top": {"bonds_to_the_slab_Å": {"C3–Cu(s)": [2.06, 2.12], "C6–Cu(s)": [1.9], "F8–Cu(s)": [2.01]}, "own_bonds_Å": {"O1–C2": 1.17, "C2–C3": 1.34, "C3–C4": 1.5, "C4–O5": 1.22, "C4–C6": 1.52, "C6–F7": 1.31}, "bader_charge_e": -1.09, "bader_charges_e": {"O1": -1.05, "C2": 0.86, "C3": -0.17, "C4": 1.04, "O5": -1.04, "C6": 0.55, "F7": -0.63, "F8": -0.65}, "work_function_eV": {"clean": 5.02, "with_it": 5.94}, "d_band_centre_of_the_bonded_atoms_when_clean_eV": -2.44, "largest_move_of_a_slab_atom_Å": 0.18, "wavenumbers_cm-1": "198i 41 56 61 69 119 137 198 219 249 276 311 375 391 445 547 640 736 882 998 1173 1207 1643 2048", "structure_Å": "O1 0.00 0.00 3.04; C2 0.08 0.95 2.38; C3 0.18 2.12 1.73; C4 0.24 3.31 2.64; O5 0.01 3.31 3.84; C6 0.59 4.59 1.90; F7 0.83 5.57 2.74; F8 2.60 3.85 1.75; Cu(s) 1.57 2.49 0.16; Cu(s) -1.01 2.53 0.10; Cu(s) 0.28 4.85 0.05; Cu(s) 2.91 4.82 0.02"}}, "run_times": ["a search for a fragment's poses with the learned potential PET-MAD (72 atoms): 970 s on 16 vCPUs (Intel Xeon).", "a search for a step's saddles with the learned potential PET-MAD (72 atoms): 665 s on 16 vCPUs (AMD EPYC).", "rev-vdW-DF2 search for a saddle and its ends in our DFT code, with the learned potential PET-MAD choosing the steps, 2 runs (72 atoms): 808 to 997 s each on 16 vCPUs (Intel Xeon).", "rev-vdW-DF2 relaxation of a slab in our DFT code (64 atoms): 33 s on 16 vCPUs (AMD EPYC).", "rev-vdW-DF2 single point on a slab in our DFT code, with a search for lower electronic states, 3 runs (64 to 72 atoms): 61 to 1,148 s each on 16 vCPUs (AMD EPYC, Intel Xeon).", "r²SCAN+rVV10 single point on a slab in our DFT code, with a search for lower electronic states, 2 runs (64 to 72 atoms): 156 to 182 s each on 16 vCPUs (AMD EPYC).", "optB88-vdW single point on a slab in our DFT code, with a search for lower electronic states, 2 runs (64 to 72 atoms): 51 to 119 s each on 16 vCPUs (AMD EPYC, Intel Xeon).", "RPBE single point on a slab in our DFT code, with a search for lower electronic states, 2 runs (64 to 72 atoms): 42 to 54 s each on 16 vCPUs (AMD EPYC).", "searches for saddles and their ends with a learned potential, and not DFT (72 atoms): 7 s on one shared H100.", "rev-vdW-DF2 force constants of an adsorbate by finite differences in our DFT code, 2 runs (72 atoms): 286 to 585 s each on 16 vCPUs (AMD EPYC, Intel Xeon)."]}